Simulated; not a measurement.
{"formula": "Pb5Ge3O11", "space_group": "P3", "property": "relaxed structure and ground state", "method": {"name": "r²SCAN+rVV10", "program": "dft", "spin_orbit_shift_from": {"band gap": "r²SCAN+rVV10+SOC", "formation energy": "r²SCAN+rVV10+SOC"}, "in_general": "The crystal is relaxed with density functional theory in a plane-wave PAW code, using r²SCAN+rVV10, with spin. That is r²SCAN, a meta-GGA functional, with the nonlocal rVV10 term for dispersion forces. DFT starts from a learned potential's guess (PET-MAD or PET-OMat) where that lies near the starting structure, and from the starting structure too where the guess goes far. A few collinear magnetic orders are tried wherever a moment survives, and the relaxation keeps the starting symmetry unless such an order lowers it. All this is at 0 K, for perfectly ordered crystals, without zero-point energy, spin–orbit coupling or a Hubbard U.", "caveats": ["The edges weren't searched for, so the gap with spin–orbit coupling may be narrower."]}, "structure": {"cell": {"a": 10.174, "c": 10.63}, "sites": [["Pb", "1a", 0, 0, 0], ["Pb", "1a", 0, 0, 0.3297], ["Pb", "1a", 0, 0, 0.6554], ["Pb", "1b", "1/3", "2/3", 0.3247], ["Pb", "1b", "1/3", "2/3", 0.6661], ["Pb", "1b", "1/3", "2/3", 0.993], ["Pb", "3d", 0.4012, 0.068, 0.5116], ["Pb", "3d", 0.4116, 0.0845, 0.1483], ["Pb", "3d", 0.4169, 0.3403, 0.8455], ["Ge", "3d", 0.0559, 0.7158, 0.1716], ["Ge", "3d", 0.0526, 0.3272, 0.8341], ["Ge", "3d", 0.0637, 0.7097, 0.4762], ["O", "3d", 0.0212, 0.6202, 0.3225], ["O", "3d", 0.0812, 0.8289, 0.8661], ["O", "3d", 0.151, 0.5267, 0.8319], ["O", "3d", 0.1667, 0.4198, 0.1627], ["O", "3d", 0.1739, 0.1602, 0.4929], ["O", "3d", 0.1923, 0.1434, 0.1626], ["O", "3d", 0.188, 0.4527, 0.4757], ["O", "3d", 0.2903, 0.0442, 0.6939], ["O", "3d", 0.3531, 0.0933, 0.9475], ["O", "3d", 0.4302, 0.4233, 0.0606], ["O", "3d", 0.4321, 0.4304, 0.59]], "relaxed_in": "r²SCAN+rVV10", "starting_structure": "a measured one from the Crystallography Open Database", "before_relaxation": {"space_group": "P3", "cell": {"a": 10.229, "c": 10.663}, "sites": [["Pb", "1a", 0, 0, 0], ["Pb", "1a", 0, 0, 0.3237], ["Pb", "1a", 0, 0, 0.6526], ["Pb", "1b", "1/3", "2/3", 0.3255], ["Pb", "1b", "1/3", "2/3", 0.6631], ["Pb", "1b", "1/3", "2/3", 0.9866], ["Pb", "3d", 0.3967, 0.0619, 0.5056], ["Pb", "3d", 0.4098, 0.0801, 0.1395], ["Pb", "3d", 0.4155, 0.3394, 0.8396], ["Ge", "3d", 0.0526, 0.715, 0.1665], ["Ge", "3d", 0.0536, 0.3258, 0.8255], ["Ge", "3d", 0.0627, 0.7098, 0.4707], ["O", "3d", 0.0218, 0.6218, 0.3171], ["O", "3d", 0.0808, 0.8297, 0.8602], ["O", "3d", 0.1507, 0.5223, 0.8276], ["O", "3d", 0.1659, 0.4175, 0.1643], ["O", "3d", 0.1685, 0.1623, 0.491], ["O", "3d", 0.1873, 0.1429, 0.1617], ["O", "3d", 0.1933, 0.4562, 0.4816], ["O", "3d", 0.2938, 0.0454, 0.6898], ["O", "3d", 0.3482, 0.0913, 0.9431], ["O", "3d", 0.425, 0.4213, 0.0585], ["O", "3d", 0.4408, 0.4292, 0.5841]]}}, "values": {"volume_Å3_per_atom": 16.72, "density_g_per_cm3": 7.48, "formation_energy_eV_per_atom": -1.6, "cohesive_energy_eV_per_atom": 4.71, "band_gap_eV": 2.63, "least_direct_gap_eV": 2.69, "formation_energy_with_spin_orbit_eV_per_atom": -1.521, "band_gap_with_spin_orbit_eV": 2.51, "magnetic_order": "none"}, "measured": ["Measured at 298 K: a = 10.229 Å and c = 10.663 Å (Baikie et al., Acta Crystallographica B, 2010; COD 2104666). The relaxed volume is 1.4% smaller. In the measured cell, the relaxed fractional coordinates put every atom within 0.12 Å of its measured place."], "notes_on_the_results": {"notes": ["Relaxed Pb₅Ge₃O₁₁: space group P3, 57 atoms in the primitive cell, 16.72 Å³ per atom, 7.48 g/cm³", "Neighbours: Pb1 has 6 O (3 at 2.47 and 3 at 2.68 Å). Pb2 has 6 O (3 at 2.43 and 3 at 2.50 Å) [distorted PbO₆ trigonal prism]. Pb3, Pb5 and Pb6 have 6 O (3 at 2.40 to 2.44 and 3 at 2.79 to 2.86 Å) [3 more O at 3.14 to 3.19 Å]. Pb4 has 9 O (3 at 2.51, 3 at 2.81 and 3 at 2.97 Å). Pb7 has 4 O (1 at 2.19, 2 at 2.29 and 1 at 2.90 Å) [PbO₃ trigonal pyramid; 1 more O at 3.28 Å]. Pb8 has 4 O at 2.23 to 2.59 Å [PbO₄, all to one side, with angles of 77, 83, 93 and 159°]. Pb9 has 5 O at 2.21 to 2.85 Å [1 more O at 3.07 Å]. Ge1, Ge2 and Ge3 have 4 O at 1.73 to 1.82 Å [GeO₄ tetrahedron, angles 102 to 116°]. O1 has 2 Ge at 1.81 and 1.82 Å (126° apart) and 1 Pb at 2.97 Å. O2, O8 and O9 have 1 Ge at 1.75 to 1.76 Å and 2 Pb (1 at 2.19 to 2.23 and 1 at 2.51 to 2.79 Å). O3, O6 and O7 have 1 Ge at 1.74 to 1.77 Å and 3 Pb at 2.29 to 2.79 Å. O4 has 1 Ge at 1.75 Å and 3 Pb (1 at 2.24, 1 at 2.81 and 1 at 2.86 Å). O5 has 1 Ge at 1.73 Å and 3 Pb (2 at 2.43 and 1 at 2.90 Å). O10 has 1 Ge at 1.75 Å and 2 Pb at 2.37 and 2.42 Å. O11 has 1 Ge at 1.74 Å and 2 Pb at 2.29 and 2.85 Å. The shortest Ge–Ge distance is 3.24 Å, Pb–Ge 3.39 Å and Pb–Pb 3.46 Å.", "Formation energy: −1.600 eV per atom, from fcc Pb (space group Fm-3m), Ge (space group Fd-3m) and O₂ molecules.", "Magnetism: no moments survive from a start with parallel spins.", "Band gap (r²SCAN+rVV10): 2.63 eV, indirect, from A to L. The least direct gap is 2.69 eV, at L.", "Band gap in r²SCAN+rVV10, with spin–orbit coupling: 2.51 eV, against 2.63 eV without it. The edges weren't searched for, so the gap with it may be narrower. With it the least direct gap is 2.57 eV.", "In r²SCAN+rVV10 the coupling raises the formation energy by 0.079 eV per atom, to −1.521."]}, "run_times": {"this_calculation": ["The learned potential PET-MAD, first guess at the structure, which DFT may not use (57 atoms): 19 s on 4 vCPUs (Intel Xeon).", "r²SCAN+rVV10 single point, 3 runs (57 atoms): from 9 s (9 k-points) to 40 s (4×4×4 k-mesh) on 16 vCPUs, summing to 72 s.", "r²SCAN+rVV10 relaxation (57 atoms, 12 k-points, 7 steps): 21 s on 16 vCPUs (AMD EPYC).", "r²SCAN+rVV10 single point with band energies, 2 runs (57 atoms, 12 k-points): 33 s (bands at 14 k-points) and 54 s (bands at 16 k-points) on 16 vCPUs (Intel Xeon).", "r²SCAN+rVV10+SOC single point with band energies (57 atoms, 9 k-points, bands at 8 k-points): 92 s on 16 vCPUs (AMD EPYC).", "Together these used 74 vCPU-minutes."]}}